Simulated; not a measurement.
{"formula": "Ni3Sb4O6F6", "space_group": "I-43m", "property": "vacancy", "of": {"defect": "F vacancy", "charge": 0}, "method": {"name": "r²SCAN+U (U = 2.4 eV on Ni) supercell, relaxed in a fixed cell", "program": "dft", "known_error": ""}, "notes": ["It is in an antiferromagnetic supercell of 76 atoms that repeats every 11.5 Å.", "With a U, the energy of elemental F has a shift that is fitted to measured formation enthalpies.", "In the compound the chemical potential of F is at most its element's, and wherever it is lower, the vacancy costs less by as much.", "Only the neutral defect was calculated, though in a crystal with a gap a charged one may cost less.", "The values leave out spin–orbit coupling.", "The remaining notes are on the crystal's structure and ground state.", "In our tests on oxides of divalent Mn or Ni, the gap in r²SCAN with a U was mostly too narrow, by up to 1.8 eV.", "r²SCAN+U can choose the wrong magnetic order, or give one to a crystal that really has none."], "caution": "Some of these results are doubtful; see the notes after them.", "values": {"formation_energy_with_its_atom_put_in_its_element_eV": 5.43, "element_as": "F₂'s fitted energy", "change_of_net_moment_muB": 1.0}, "structure": {"cell": {"a": 8.104}, "sites": [["Ni", "6b", 0, 0.5, 0.5], ["Sb", "8c", 0.1622, 0.1622, 0.1622], ["O", "12e", 0.251, 0, 0], ["F", "12d", 0.25, 0.5, 0]], "relaxed_in": "r²SCAN+U (U = 2.4 eV on Ni)", "starting_structure": "a measured one from the Crystallography Open Database"}, "ground_state": {"method": "r²SCAN+U", "program": "dft", "energy_above_hull_meV_per_atom": 0, "magnetic_order": "antiferromagnetic"}, "notes_on_the_results": {"notes": ["Relaxing moves the nearest atoms: 2 Ni by between 0.04 Å inwards and 0.12 Å outwards.", "The crystal's gap in r²SCAN+U is 3.54 eV, and the vacancy leaves 4.0 electrons in it, about 0.5 eV above the valence band, and 1.0 electrons in it, about 2.9 eV above the valence band.", "Taken as a simple anion's, the vacancy frees one electron. A U can hold it on single atoms, so relaxations were started with it on chosen atoms, and with none chosen. In the lowest, it goes mainly to 1 Ni at 2.0 Å from the empty site. The moment within that atom's sphere is 1.4 μB, against 1.7 in the crystal. Every start ended in that state. Other placements may be lower.", "A learned potential (PET-OMat) finds the crystal itself ready to distort, which may be its own error, so DFT started from the undistorted crystal. Other minima weren't looked for, and one may be lower."]}, "run_times": {"this_property": ["The learned potential PET-OMat, relaxations of a supercell with a vacancy (75 atoms, 1 defect position): 77 s on 16 vCPUs (AMD EPYC).", "r²SCAN+U relaxation in a fixed cell, 4 runs (2×2×2 k-mesh, spin-polarised): from 80 s (75 atoms, 5 steps) to 3.7 min (75 atoms, 10 steps) on 16 vCPUs (AMD EPYC), summing to 8.4 min.", "r²SCAN+U single point, 2 runs (38 atoms, spin-polarised): 25 s (16 k-points) and 28 s (32 k-points) on 4 vCPUs (AMD EPYC).", "r²SCAN+U single point, 2 runs (16 k-points, spin-polarised): 1.9 min (75 atoms) and 3.0 min (76 atoms) on 16 vCPUs.", "Together these used 3.9 vCPU-hours.", "Its runs, timed or not, include those on the perfect crystal, but not any shared ones behind its element's energy."]}}